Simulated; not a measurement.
{"formula": "YbZnF4", "space_group": "P2_1/c", "property": "magnetic ground state among collinear orders", "method": {"name": "r²SCAN", "program": "dft", "known_error": "On compounds of Ce, Yb and the actinides in our tests, it told rightly whether a magnet has a net moment or is an antiferromagnet in 29 of 41, and gave moments to 30 of 43 that have no magnetic order. Its competing phases and elements may have used any of our builds. Put on one zero, their energies agreed within 0.13 meV per atom in nine of ten, but about one magnetic run in fifty ended in another state."}, "notes": ["The moments are spins alone, and a site's is that within a sphere whose radius is about 0.4 of its atom's shortest bond.", "A label such as F1 counts that element's sites, in the structure's order.", "The values with spin–orbit coupling rest on a further run, with no atom moved and the spins started along c. All the others leave it out.", "r²SCAN binds trivalent Yb too weakly, by about 0.6 eV for each Yb atom beyond its usual error, and divalent YbCl₂ by 0.4, in our tests against measurement. It also puts Yb's filled 4f levels too high, which narrows the gap of a compound of divalent Yb or closes it.", "r²SCAN can give a metal moments that are too large, or that the real one lacks, and can choose the wrong order."], "caution": "Some of these results are doubtful; see the notes after them.", "structure": {"cell": {"a": 6.572, "b": 6.785, "c": 7.841, "beta": 120.34}, "sites": [["Yb", "4e", 0.1867, 0.1288, 0.4183], ["Zn", "4e", 0.3641, 0.6157, 0.5832], ["F", "4e", 0.0862, 0.0315, 0.8651], ["F", "4e", 0.1464, 0.6556, 0.0478], ["F", "4e", 0.3206, 0.2408, 0.2255], ["F", "4e", 0.3952, 0.6221, 0.8624]], "relaxed_in": "r²SCAN", "starting_structure": "a guess, made by putting other elements into another crystal's structure, and relaxing or resizing it with learned potentials"}, "values": {"magnetic_order": "antiferromagnetic", "kind_of_order_is_decided_in_this_method": true, "net_moment_μB_per_formula_unit": 0.0, "site_moments_μB": {"Yb": [0.5, -0.5], "Zn": [0.06, -0.06], "F1": [0.04, -0.04]}, "with_spin_orbit": {"sizes_of_spin_moments_μB": {"Yb": 0.38}}, "without_it_on_the_same_k_points": {"sizes_of_spin_moments_μB": {"Yb": 0.5}}, "list_of_orders": [{"order": "the ground state's order (spins opposed in none of the Yb–Yb pairs at 3.69 Å, none at 4.03 Å, all at 4.24 Å and all at 5.83 Å)", "energy_meV_per_magnetic_atom": -0.4}, {"order": "parallel spins", "energy_meV_per_magnetic_atom": 0}, {"order": "spins opposed in all of the Yb–Yb pairs at 3.69 Å, none at 4.03 Å, half at 4.24 Å and all at 5.83 Å", "energy_meV_per_magnetic_atom": 1.7}, {"order": "spins opposed in none of the Yb–Yb pairs at 3.69 Å, all at 4.03 Å, half at 4.24 Å and half at 5.83 Å", "energy_meV_per_magnetic_atom": 2.1}]}, "ground_state": {"method": "r²SCAN", "program": "dft", "energy_above_hull_meV_per_atom": 112}, "notes_on_the_results": {"notes": ["By their coarse meshes of k-points, the list's energies can be several meV off.", "Another structure of this formula, one built by analogy in space group I4_1/a, lies 32 meV per atom below the crystal.", "Spins are parallel out to 4.04 Å, and opposed in all of the Yb–Yb pairs at 4.24 Å and in all at 5.82 Å. The spins form (010) layers 1.7 Å apart, two up and two down. The pairs that F bridges at over 140° are Yb–F–Yb at 4.25 Å (141°), all opposed.", "This is the lowest state found from 16 collinear starts. The list's distances and energies, per Yb, are from rougher runs with fewer k-points, on the structure relaxed from parallel spins. With the two compared states relaxed and with the full k-points, this state lies 12.9 meV per Yb below the state whose large Yb spins are parallel. The list leaves out further states, from +2.3 up.", "This order ends lower than in the list, after a relaxation that shifts atoms by up to 0.06 Å.", "The ground state's Fermi level lies less than 0.1 eV above a gap of about 0.6 eV, with 2 electrons between them for every 24 atoms.", "With an open 4f shell on Yb, the crystal may really have a gap: in our tests r²SCAN left none in NaYbS₂, to which HSE06 gave 2.2 eV."]}}